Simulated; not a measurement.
{"formula": "C9H6BrClS", "space_group": "P2_1/c", "property": "electric field gradients and quadrupole couplings", "method": {"name": "r²SCAN+rVV10", "program": "dft", "known_error": "In our tests on 74 crystals, 83 quadrupole couplings of various elements lay typically 10% from the measured ones, and within 25% four times in five, though small ones can be far off."}, "notes": ["The gradients are for atoms at rest. Vzz is the tensor's principal value of largest size. A coupling is the size of eQVzz/h, for the isotope's tabulated quadrupole moment Q (Stone, IAEA, INDC(NDS)-0833, 2021). A site's number counts its element's sites in the structure's order.", "Our tests had no ²H. Where water or a CH₃, NH₃ or NH₄ group turns, a measured coupling is an average, and can be far smaller.", "The remaining notes are on the crystal's structure and ground state.", "In a crystal of molecules, the gap in r²SCAN+rVV10 was typically 35 to 45% narrower than by G₀W₀ in our tests."], "caution": "Some of these results are doubtful; see the notes after them.", "values": {"sites": {"C1": {"Vzz_1e21_V_per_m2": 1.42, "asymmetry": 0.49}, "C2": {"Vzz_1e21_V_per_m2": 2.38, "asymmetry": 0.29}, "C3": {"Vzz_1e21_V_per_m2": 2.12, "asymmetry": 0.19}, "C4": {"Vzz_1e21_V_per_m2": -2.3, "asymmetry": 0.05}, "C5": {"Vzz_1e21_V_per_m2": 2.59, "asymmetry": 0.19}, "C6": {"Vzz_1e21_V_per_m2": -2.45, "asymmetry": 0.2}, "C7": {"Vzz_1e21_V_per_m2": 4.84, "asymmetry": 0.21}, "C8": {"Vzz_1e21_V_per_m2": -3.45, "asymmetry": 0.82}, "C9": {"Vzz_1e21_V_per_m2": 2.23, "asymmetry": 0.14}, "H1": {"Vzz_1e21_V_per_m2": 2.87, "asymmetry": 0.07, "isotope": "2H", "quadrupole_coupling_size_MHz": 0.198, "highest_NQR_line_MHz": 0.152}, "H2": {"Vzz_1e21_V_per_m2": 2.78, "asymmetry": 0.03, "isotope": "2H", "quadrupole_coupling_size_MHz": 0.192, "highest_NQR_line_MHz": 0.146}, "H3": {"Vzz_1e21_V_per_m2": 2.91, "asymmetry": 0.07, "isotope": "2H", "quadrupole_coupling_size_MHz": 0.201, "highest_NQR_line_MHz": 0.155}, "H4": {"Vzz_1e21_V_per_m2": 2.85, "asymmetry": 0.06, "isotope": "2H", "quadrupole_coupling_size_MHz": 0.197, "highest_NQR_line_MHz": 0.15}, "H5": {"Vzz_1e21_V_per_m2": 2.8, "asymmetry": 0.02, "isotope": "2H", "quadrupole_coupling_size_MHz": 0.194, "highest_NQR_line_MHz": 0.146}, "H6": {"Vzz_1e21_V_per_m2": 2.85, "asymmetry": 0.08, "isotope": "2H", "quadrupole_coupling_size_MHz": 0.197, "highest_NQR_line_MHz": 0.152}, "S": {"Vzz_1e21_V_per_m2": 17.3, "asymmetry": 0.68, "isotope": "33S", "quadrupole_coupling_size_MHz": 29.0, "highest_NQR_line_MHz": 15.6}, "Br": {"Vzz_1e21_V_per_m2": 70.4, "asymmetry": 0.01, "isotope": "79Br", "quadrupole_coupling_size_MHz": 525, "highest_NQR_line_MHz": 263}, "Cl": {"Vzz_1e21_V_per_m2": 34.6, "asymmetry": 0.1, "Vzz_axis": "towards a neighbouring C", "isotope": "35Cl", "quadrupole_coupling_size_MHz": 68.3, "highest_NQR_line_MHz": 34.2}}}, "structure": {"cell": {"a": 7.187, "b": 13.255, "c": 9.301, "beta": 97.03}, "sites": [["C", "4e", 0.0241, 0.1865, 0.0185], ["C", "4e", 0.0309, 0.5283, 0.1846], ["C", "4e", 0.0471, 0.1111, 0.9112], ["C", "4e", 0.1229, 0.5906, 0.6772], ["C", "4e", 0.1314, 0.5218, 0.7911], ["C", "4e", 0.1572, 0.7193, 0.4901], ["C", "4e", 0.1767, 0.2235, 0.1246], ["C", "4e", 0.1985, 0.5083, 0.2732], ["C", "4e", 0.2107, 0.0602, 0.8858], ["H", "4e", 0.0285, 0.5827, 0.0977], ["H", "4e", 0.1296, 0.2298, 0.709], ["H", "4e", 0.2136, 0.7259, 0.921], ["H", "4e", 0.2615, 0.5071, 0.8599], ["H", "4e", 0.2695, 0.1643, 0.1715], ["H", "4e", 0.3432, 0.0744, 0.9514], ["S", "4e", 0.3053, 0.6618, 0.6244], ["Br", "4e", 0.3516, 0.1861, 0.53], ["Cl", "4e", 0.3994, 0.572, 0.2374]], "relaxed_in": "r²SCAN+rVV10", "starting_structure": "a measured one from the Crystallography Open Database"}, "ground_state": {"method": "r²SCAN+rVV10", "program": "dft", "energy_above_hull_meV_per_atom": 159, "magnetic_order": "none"}, "notes_on_the_results": {"notes": ["Among the atoms of Cl, Vzz lies along 2 different directions.", "By Löwdin's projections, Cl's p orbital along the axis of Vzz holds 1.28 electrons, and the two across it 1.94 each on average. These counts move charge from anions to cations, so they compare only between sites with like neighbours, and to about 0.03 electron. In our tests such counts followed large changes of a gradient, but not always those of about 10%.", "Where the asymmetry is near 1, Vzz's sign and axis say little.", "The remaining notes are on the crystal's structure and ground state.", "Its volume ends 6% smaller than in the measured structure from which it began. The calculation leaves out thermal and zero-point expansion."]}, "run_times": {"this_property": ["r²SCAN+rVV10 single point with electric field gradients (72 atoms, 48 k-points): 43 s on 16 vCPUs (Intel Xeon).", "r²SCAN+rVV10 single point (72 atoms, 48 k-points): 88 s on 16 vCPUs (Intel Xeon).", "Together these used 35 vCPU-minutes."]}}